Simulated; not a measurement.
{"material": "amorphous Ta₆₈Al₃₂ oxide", "nominal_atomic_percent": {"Al": 10.06, "O": 68.55, "Ta": 21.38}, "how_its_cells_were_made": "The learned potential PET-MAD-S 1.6 cooled 6 melts of about 102 atoms (starting temperature 4000 to 4400 K) at 88 to 98 K/ps, with its pressure corrected to DFT's, to 45% of their starting temperature, and then to 300 K in a few ps. VASP, in r²SCAN+rVV10 without spin, then relaxed each glass's atoms and volume at 0 K. Springs kept the hot anions from pairing. So fast a quench leaves more disorder than a real glass has, and the composition may really crystallise or unmix.", "cell": "Number 3 of 6. One cell's values scatter about the glass's.", "atoms_in_the_cell": {"Al": 11, "O": 69, "Ta": 21}, "structure": {"method": "A learned potential's quench, last relaxed in r²SCAN+rVV10 by our DFT code.", "cubic_cell_side_angstrom": 10.916, "positions_angstrom": {"Al": [[4.91, 5.56, 10.27], [8.58, 6.38, 3.02], [6.41, 8.09, 4.49], [7.47, 4.17, 0.73], [9.57, 3.96, 6.33], [1.1, 10.76, 9.75], [0.23, 5.62, 4.67], [7.18, 4.96, 5.15], [8.04, 0.93, 0.84], [8.15, 7.1, 8.87], [2.91, 10.59, 4.35]], "O": [[10.26, 6.13, 3.28], [1.83, 10.0, 0.24], [8.08, 4.92, 2.15], [4.4, 8.61, 7.86], [3.26, 10.85, 2.51], [5.15, 0.11, 8.4], [9.35, 1.56, 10.74], [9.54, 3.29, 8.16], [0.88, 1.61, 9.58], [1.23, 4.22, 4.28], [3.76, 5.41, 3.92], [7.87, 4.37, 6.77], [6.31, 3.93, 3.9], [7.38, 6.57, 4.39], [7.59, 2.6, 1.52], [1.1, 6.73, 10.24], [9.41, 8.47, 4.16], [10.57, 2.6, 5.76], [10.56, 8.86, 6.69], [3.38, 3.89, 6.09], [7.09, 9.67, 3.94], [8.7, 0.65, 2.54], [5.81, 0.9, 2.82], [1.46, 3.92, 1.61], [1.88, 1.21, 4.41], [8.8, 4.27, 4.63], [7.94, 9.96, 0.88], [4.28, 5.91, 8.63], [0.33, 4.44, 10.35], [2.27, 6.77, 2.12], [1.42, 4.28, 8.13], [1.26, 7.13, 4.81], [7.74, 1.75, 4.59], [10.66, 10.7, 4.67], [10.65, 5.36, 6.36], [9.58, 6.12, 8.62], [4.77, 7.93, 3.75], [8.27, 7.35, 10.56], [10.28, 2.74, 3.05], [10.32, 0.49, 7.35], [3.5, 7.17, 5.99], [8.64, 4.08, 10.31], [8.21, 8.42, 7.75], [3.37, 5.11, 0.08], [5.55, 5.25, 5.96], [6.84, 5.98, 8.46], [4.53, 10.48, 4.93], [2.04, 1.48, 7.05], [7.85, 7.83, 2.17], [3.46, 2.86, 3.19], [3.95, 1.2, 10.88], [5.6, 6.76, 0.43], [0.97, 1.22, 1.85], [10.49, 9.85, 9.62], [10.52, 9.53, 2.05], [1.5, 7.27, 7.79], [6.18, 8.05, 6.32], [2.04, 9.84, 5.88], [6.7, 2.55, 8.56], [1.84, 9.24, 3.57], [5.3, 9.45, 1.08], [7.85, 10.69, 8.65], [6.36, 8.72, 9.54], [6.89, 10.66, 6.35], [5.15, 2.07, 5.41], [6.16, 4.29, 10.42], [2.11, 10.03, 8.55], [4.07, 2.88, 8.83], [6.4, 0.94, 0.06]], "Ta": [[1.76, 5.57, 0.72], [4.79, 0.25, 1.42], [6.8, 8.19, 0.46], [2.73, 3.1, 7.58], [6.16, 0.55, 4.79], [1.38, 2.81, 3.1], [6.37, 9.54, 7.82], [10.36, 2.81, 9.84], [2.59, 8.76, 7.36], [5.31, 1.53, 9.52], [4.53, 3.64, 4.48], [9.46, 9.93, 8.12], [0.14, 8.81, 4.91], [8.45, 2.89, 3.27], [7.6, 4.15, 8.69], [8.68, 9.68, 2.67], [4.98, 6.63, 7.06], [0.51, 1.04, 5.9], [3.11, 7.09, 3.87], [1.31, 10.35, 1.93], [0.48, 5.89, 8.62]]}}, "density": {"method": "The volume that VASP's r²SCAN+rVV10 gave after the learned potential's quench.", "known_error": "It was 4% from the measured density (root mean square) in 45 oxide glasses and dense films.", "g_per_cm3": 6.64}, "thermal_conductivity": {"method": "Calculated by the harmonic theory of Allen and Feldman, in r²SCAN+rVV10 without spin, by our plane-wave PAW DFT code. That relaxed the cell's atoms again at its volume, to 0.003 eV/Å, and found its force constants by perturbation theory, at 500 eV and Γ. They were interpolated to 4×4×4 wavevectors, with the long-ranged forces of the Born charges. A mode's diffusivity sums its couplings to the others by the heat flux, and we gave that sum's delta function a Gaussian's standard deviation of 1.2 meV, which is four spacings of the lower half of the modes. The modes have Bose–Einstein statistics, and the structure is frozen at every temperature. Anharmonicity, the long free paths of sound waves, any electrons' heat and a film's interfaces are left out.", "known_error": "It usually reads low, and it failed its check on films. For about 55 bulk oxide glasses at room temperature, it gave a median 0.8 of the measured value, and 0.65 to 1.1 for eight in ten. About a quarter of those were measured as diffusivities, which we multiplied by our own heat capacities. For 19 oxide and nitride films the median was 0.8 too, but that range was 0.5 to 1.6, and it predicted the changes between one laboratory's films no better than assuming none. In–Zn and In–Ga–Zn oxides read 0.45 to 0.75, and no oxide of Hf or Zr could be checked. Other temperatures are nearly unchecked, and the cold values can be much lower still, as Si₃N₄'s was at 100 K.", "at_300_k_w_per_m_k": 0.719, "along_x_y_and_z_at_300_k_w_per_m_k": [0.694, 0.693, 0.771], "by_temperature_w_per_m_k": {"100 K": 0.356, "150 K": 0.49, "200 K": 0.589, "250 K": 0.663, "300 K": 0.719, "400 K": 0.794, "500 K": 0.839, "600 K": 0.867}}, "dielectric_response": {"method": "Perturbation theory in r²SCAN+rVV10 by our DFT code, on a shifted 2×2×2 mesh, with the ions' part from the harmonic modes at Γ. One soft mode can dominate that part in a cell.", "known_error": "These weren't themselves checked against measurements. In 356 oxide cells both constants were a median 2% above those of a method in VASP, whose static constant erred by about 25% against measured oxides. That one was 1.6 to 1.8 times too high for five of nine films with much La or Zr, and only 0.4 to 0.6 of the four highest measured constants, those of Nb₂O₅, SrTa₂O₆, LaLuO₃ and a bismuth borate.", "electronic_dielectric_constant": 3.89, "static_dielectric_constant": 16.5, "mean_born_charges_e": {"Al": 3.16, "O": -2.27, "Ta": 5.8}}, "run_times": ["r²SCAN+rVV10 relaxation, perturbation theory with a field and Allen–Feldman sums in our DFT code (101 atoms): 517 s on 16 vCPUs (AMD EPYC)."]}